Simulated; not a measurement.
{"formula": "MgAg4Bi", "space_group": "F-43m", "property": "electric field gradients and quadrupole couplings", "method": {"name": "r²SCAN", "program": "dft", "known_error": "In our tests on 74 crystals, 83 quadrupole couplings of various elements lay typically 10% from the measured ones, and within 25% four times in five, though small ones can be far off."}, "notes": ["The gradients are for atoms at rest. Vzz is the tensor's principal value of largest size.", "Spin–orbit coupling is left out, which can move the gradients at and beside Bi. In our tests it moved some heavy elements' by next to nothing, and Bi's in Bi₂Se₃ by over half."], "values": {"sites": {"Mg": {"Vzz_1e21_V_per_m2": 0.0}, "Ag": {"Vzz_1e21_V_per_m2": -9.54, "asymmetry": 0.0, "Vzz_axis": "along ⟨111⟩"}, "Bi": {"Vzz_1e21_V_per_m2": 0.0}}}, "structure": {"cell": {"a": 7.886}, "sites": [["Mg", "4a", 0, 0, 0], ["Ag", "16e", 0.6257, 0.6257, 0.6257], ["Bi", "4c", 0.25, 0.25, 0.25]], "relaxed_in": "r²SCAN", "starting_structure": "a calculated one from the Alexandria database"}, "ground_state": {"method": "r²SCAN", "program": "dft", "energy_above_hull_meV_per_atom": 85, "magnetic_order": "none"}, "notes_on_the_results": {"notes": ["Among the atoms of Ag, Vzz lies along 4 different directions.", "By Löwdin's projections, Ag's d orbitals hold 9.88 electrons, and dxy + dx²−y² − (dxz + dyz)/2 − dz² is +0.01, with z along the axis of Vzz. These counts move charge from anions to cations, so they compare only between sites with like neighbours, and to about 0.03 electron. A positive imbalance makes Vzz more positive, but uneven p orbitals, which aren't counted, often outweigh it."]}, "run_times": {"this_property": ["r²SCAN single point with electric field gradients, 2 runs (6 atoms): 19 s (12×12×12 k-mesh) and 38 s (15×15×15 k-mesh) on 4 vCPUs (Intel Xeon).", "r²SCAN single point (6 atoms, 9×9×9 k-mesh): 28 s on 4 vCPUs (Intel Xeon).", "Together these used 5.7 vCPU-minutes."]}}